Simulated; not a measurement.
{"formula": "Be5Te3Se2", "space_group": "I-4m2", "property": "quasiparticle band gap", "method": {"name": "G₀W₀ from r²SCAN, without phonons or spin–orbit coupling, but for the values that name the coupling", "program": "dft", "known_error": "In our tests on 16 semiconductors with heavy atoms, none an oxide, G₀W₀ from r²SCAN missed the measured band gap by 0.2 eV on average without spin–orbit coupling, and by 0.13 with it."}, "notes": ["For the gap with spin–orbit coupling, each band edge is moved as the coupling moves it in r²SCAN.", "Excitons absorb light below this gap: by some tens of meV in a covalent semiconductor, by up to several tenths of an eV in an oxide, and by 1 to 4 eV where molecular ions or separate groups, such as NO₂⁻ or VO₄³⁻, hold them.", "The DFT code gives the quasiparticle levels, and our own scripts extrapolate them in plane waves and k-points and interpolate them onto a denser mesh of k-points.", "Coordinates of k are in the reciprocal axes of the conventional cell."], "values": {"band_gap_eV": 3.29, "gap_type": "indirect, but nearly direct", "valence_top_at": "Γ", "conduction_bottom_at": "zone-boundary point k = (0, 0, 1)", "least_direct_gap_eV": 3.33, "least_direct_gap_at": "Γ", "numerical_error_eV": 0.07, "quasiparticle_weight_at_valence_top": 0.81, "quasiparticle_weight_at_conduction_bottom": 0.82, "gap_between_the_same_states_in_r²SCAN_eV": 2.33, "gap_between_the_same_states_with_bare_exchange_eV": 7.7, "band_gap_with_spin_orbit_eV": 3.02, "least_direct_gap_with_spin_orbit_eV": 3.06}, "structure": {"cell": {"a": 3.871, "c": 27.197}, "sites": [["Be", "2a", 0, 0, 0], ["Be", "4e", 0, 0, 0.1968], ["Be", "4e", 0, 0, 0.4098], ["Te", "2c", 0, 0.5, 0.25], ["Te", "4f", 0, 0.5, 0.6437], ["Se", "4f", 0, 0.5, 0.0451]], "relaxed_in": "r²SCAN", "starting_structure": "a calculated one, made by putting other elements into a structure from the Materials Project or the Crystallography Open Database and relaxing it with the learned potential PET-OMat"}, "ground_state": {"method": "r²SCAN", "program": "dft", "energy_above_hull_meV_per_atom": 34, "band_gap_eV": 2.33, "band_gap_with_spin_orbit_eV": 2.06, "magnetic_order": "none"}, "notes_on_the_results": {"notes": ["At their nearest, the two edges' k-points lie 0.23 Å⁻¹ apart.", "Other k-points, in another valley or along a flat band, lie so near an edge in energy that whether the gap is direct is too close to tell. Taken at face value, the conduction band is 0.04 eV higher at the zone-boundary point k = (0.5, 0.5, 0) than at the zone-boundary point k = (0, 0, 1).", "On 49 k-points, with the screening and the empty bands cut off at 100 eV, G₀W₀'s gap is an unconverged 3.00 eV. Extrapolating the mesh, from 25 and 49 points, changes that by +0.04 eV. Extrapolating the basis, by runs with harder PAW files and cutoffs of up to 260 eV on a coarser mesh, and by a remainder that is fitted to higher cutoffs in small cells, changes it by +0.25 eV. An edge lies between the mesh's points, where the correction is interpolated. The numerical error is about ±0.07 eV, mostly from the basis."]}, "run_times": {"this_property": ["G₀W₀@r²SCAN quasiparticle energies with their ground state, 3 runs (10 atoms): from 16 s (16 k-points, 508 bands, 100 eV screening cutoff) to 75 s (16 k-points, 548 bands, 105 eV screening cutoff) on 4 vCPUs (AMD EPYC), summing to 2.1 min.", "G₀W₀@r²SCAN quasiparticle energies with their ground state, 2 runs (10 atoms): 26 s (49 k-points, 508 bands, 100 eV screening cutoff) and 47 s (16 k-points, 1,031 bands, 165 eV screening cutoff) on 16 vCPUs (AMD EPYC).", "G₀W₀@r²SCAN quasiparticle energies with their ground state (10 atoms, 16 k-points, 1,990 bands, 260 eV screening cutoff): 57 s on 60 vCPUs (AMD EPYC).", "r²SCAN single point with band energies (10 atoms, 49 k-points, bands at 15 k-points): 10 s on 4 vCPUs (AMD EPYC).", "r²SCAN+SOC single point with band energies (10 atoms, 49 k-points, with a search for the band edges over many further k-points): 13 s on 16 vCPUs (AMD EPYC).", "Together these used 89 vCPU-minutes."]}}